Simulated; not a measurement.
{"formula": "Sr4SnTe5", "space_group": "I4/mmm", "property": "Bader charges", "method": {"name": "r²SCAN+rVV10, with Bader's analysis of the density", "program": "our DFT code", "known_error": "In our tests on over 100 crystals, our DFT code's and VASP's mean charges of an element differed by 0.01 e in the median, and by about 0.3 e at most, in perchlorates, where our DFT code's match a calculation with all the electrons."}, "notes": ["Sites are numbered by element in the order of the structure's list, and are given only where an element's atoms differ by 0.05 e or more.", "A Bader charge is not an oxidation state: in a salt it's usually smaller, and in an alloy it also counts how the atoms share the space.", "Our own script averages the atoms' charges, and gives any maximum of the density on a bond between two like atoms of a non-metal or metalloid to those atoms.", "The values leave out spin–orbit coupling.", "The remaining notes are on the crystal's structure and ground state.", "Without spin–orbit coupling, a narrow gap in r²SCAN+rVV10 of a compound of Sb, Te, Hg or Tl can be too wide as well as too narrow.", "With spin–orbit coupling a gap in r²SCAN+rVV10 is usually too narrow, so it needn't be nearer the real one than the gap without."], "values": {"mean_charges_e": {"Sr": 1.48, "Sn": 0.74, "Te": -1.33}, "charges_of_unlike_sites_e": {"Te1": -0.97, "Te2": -1.36, "Te3": -1.48}, "mean_basin_volumes_Å3": {"Sr": 20.4, "Sn": 28.0, "Te": 50.3}}, "structure": {"cell": {"a": 4.669, "c": 33.121}, "sites": [["Sr", "4e", 0, 0, 0.1994], ["Sr", "4e", 0, 0, 0.4011], ["Sn", "2a", 0, 0, 0], ["Te", "2b", 0, 0, 0.5], ["Te", "4e", 0, 0, 0.0978], ["Te", "4e", 0, 0, 0.3002]], "relaxed_in": "r²SCAN+rVV10", "starting_structure": "a calculated one from the Alexandria database"}, "ground_state": {"method": "r²SCAN+rVV10", "program": "our DFT code", "energy_above_hull_meV_per_atom": 20, "magnetic_order": "none"}, "run_times": {"this_property": ["Our DFT code, r²SCAN+rVV10 single point with Bader charges (10 atoms, 128 k-points): 27 s on 4 vCPUs (AMD EPYC)."]}}